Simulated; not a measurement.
{"film": "amorphous In–Ga–Zn oxide (In:Ga:Zn = 5:1:6)", "defect": "none", "method": "Plane-wave PAW DFT in VASP 6.6.1, with the potentials In_d, Ga_d_GW, Zn, O and H, at 450 eV, in a periodic amorphous cell of about 72 metal atoms, made self-consistent at the one k-point (¼, ¼, ¼). Each run begins with a rough one in PBEsol, which in a charged cell gives a BRMIX warning, as it starts from neutral atoms. Every run is a single point at a structure that r²SCAN relaxed in our DFT code, in a cell that a learned potential had quenched. r²SCAN and LAK are meta-GGAs, and HSE06 is a screened hybrid. A quadrupole coupling, as NMR sees it, is C_Q = eQV_zz/h, where V_zz is the largest principal value in size of the electric field gradient at the nucleus, with the atoms at rest and no spin. η is that tensor's asymmetry, from 0 to 1, and near 1 the sign of C_Q means little. Q is 2.85783 for ²H, −25.58 for ¹⁷O, 772 for ¹¹⁵In, 107 for ⁷¹Ga and 122 for ⁶⁷Zn, in mb (Pyykkö, Mol. Phys. 116, 1328, 2018), the last good to 8%. The cores are frozen, so their polarisation is left out. Semicore r²SCAN frees the s and p shells under the metals' d shells, with their _sv_GW potentials at 520 eV. In, Ga and Zn count as bonded to O within 2.65, 2.35 and 2.5 Å, and to H within 2.45, 2.2 and 2.25, and H to O within 1.3.", "film's_making": "The film is modelled by 7 cubic, periodic and stoichiometric cells of 162 atoms, with no surface and no hydrogen of their own. A learned potential cooled each from a melt, at 10 K/ps from 1,900 to 700 K, at no pressure. 1 more of this film's cells was dropped for beginning to crystallise. r²SCAN relaxed the cells to zero pressure, though a cube keeps a shear stress of about 1 GPa, and aged them: it put a vacancy (neutral, and +2) or a proton at each O, or a hydride beside each metal atom, relaxed, undid that and relaxed again, and kept any form that was over 0.04 eV lower with no O–O or metal–metal bond. A wider search can still find lower ones. A sputtered or ALD film isn't made so, and its structure may differ.", "known_errors": "Against PySCF's r²SCAN with all electrons in 11 small molecules, the gradients at In, Ga and Zn were on average 10 to 12% too small with the usual potentials, and 2 to 4% with semicore ones, which free the next s and p shells. With either they were about 4% too small at O, and 3% too large at H. In four cells of amorphous InGaZnO₄, semicore potentials raised In's by 10%, Ga's by 9% and Zn's by 4%. No value here is corrected for that. In five defects' cells with the usual potentials, a cutoff of 600 eV or four k-points moved an element's in r²SCAN by under 1% on average. No larger cell was tried, and no second code has repeated a film.", "lab_check": "Against seven measured couplings of Zn, Ga and O in crystalline oxides and hydroxides, r²SCAN's median miss was 20%, which misses our bar of 15%, LAK's 20% and HSE06's 18%. r²SCAN's were 20 to 26% too small at three Ga, 43% at the one Zn, and up to 17% too large at three O. With semicore potentials, which we tried afterwards, its median miss was 18%. We found none at In or H, or in a film.", "series": "Quadrupole couplings: perfect cells of amorphous In–Ga–Zn oxide (In:Ga:Zn = 5:1:6)", "cell": {"name": "cell 5", "atoms": "In30 Ga6 Zn36 O90", "side_Å": 12.78, "film's_density_g/cm³": 6.14}, "¹¹⁵In": {"columns": "the atom (and its neighbours), its shortest and longest bonds in Å, C_Q in MHz in r²SCAN, LAK, HSE06 and semicore r²SCAN, and η in r²SCAN", "rows": ["0 (5 O) 2.13 2.33 -124 -122 -130 -122 0.77", "1 (5 O) 2.09 2.19 148 145 155 159 0.45", "2 (5 O) 2.07 2.21 -208 -206 -220 -228 0.58", "3 (5 O) 2.06 2.28 184 182 202 212 0.59", "4 (5 O) 2.04 2.25 -128 -127 -135 -136 0.44", "5 (5 O) 2.07 2.33 -173 -170 -181 -183 0.87", "6 (5 O) 2.06 2.65 292 287 306 320 0.46", "7 (6 O) 2.11 2.34 188 188 196 205 0.45", "8 (6 O) 2.03 2.35 -216 -215 -226 -225 0.83", "9 (5 O) 2.07 2.29 -243 -241 -258 -265 0.48", "10 (6 O) 2.07 2.35 -209 -208 -219 -216 0.62", "11 (5 O) 2.08 2.33 306 303 321 338 0.39", "12 (5 O) 2.01 2.22 212 210 224 234 0.76", "13 (5 O) 2.06 2.19 284 281 297 312 0.42", "14 (6 O) 2.14 2.32 162 159 170 165 0.68", "15 (5 O) 2.05 2.31 -232 -230 -246 -251 0.57", "16 (5 O) 2.06 2.21 -137 -137 -144 -155 0.52", "17 (5 O) 2.09 2.18 183 181 193 198 0.38", "18 (6 O) 2.15 2.39 227 226 237 255 0.56", "19 (4 O) 2.03 2.10 -180 -178 -191 -207 0.72", "20 (6 O) 2.07 2.32 187 184 198 209 0.41", "21 (5 O) 2.05 2.17 207 204 218 239 0.52", "22 (6 O) 2.10 2.37 -141 -140 -146 -145 0.58", "23 (6 O) 2.12 2.30 126 125 132 135 0.60", "24 (6 O) 2.09 2.35 -163 -162 -174 -168 0.63", "25 (6 O) 2.08 2.38 173 173 181 178 0.86", "26 (5 O) 2.07 2.14 160 160 170 187 0.86", "27 (5 O) 2.05 2.35 -225 -225 -239 -237 0.81", "28 (5 O) 2.08 2.15 245 243 257 277 0.40", "29 (5 O) 2.11 2.19 184 182 194 203 0.34"], "mean_size_of_C_Q_MHz": {"all": {"r²SCAN": 195, "LAK": 193, "HSE06": 205, "semicore r²SCAN": 212}, "the 19 with 5 O": {"r²SCAN": 204, "LAK": 202, "HSE06": 215, "semicore r²SCAN": 224}, "the 10 with 6 O": {"r²SCAN": 179, "LAK": 178, "HSE06": 188, "semicore r²SCAN": 190}}}, "⁷¹Ga": {"columns": "the atom (and its neighbours), its shortest and longest bonds in Å, C_Q in MHz in r²SCAN, LAK, HSE06 and semicore r²SCAN, and η in r²SCAN", "rows": ["30 (4 O) 1.83 1.90 -10.3 -10.3 -11.0 -11.1 0.86", "31 (5 O) 1.84 2.08 12.4 12.7 12.9 13.1 0.56", "32 (4 O) 1.82 1.94 22.3 22.3 23.3 24.0 0.46", "33 (4 O) 1.85 1.90 25.2 25.2 25.9 27.4 0.96", "34 (4 O) 1.83 1.87 6.0 6.0 6.2 6.9 0.14", "35 (4 O) 1.80 1.88 13.7 14.0 14.3 14.6 0.81"], "mean_size_of_C_Q_MHz": {"all": {"r²SCAN": 15.0, "LAK": 15.1, "HSE06": 15.6, "semicore r²SCAN": 16.2}, "the 5 with 4 O": {"r²SCAN": 15.5, "LAK": 15.5, "HSE06": 16.1, "semicore r²SCAN": 16.8}}}, "⁶⁷Zn": {"columns": "the atom (and its neighbours), its shortest and longest bonds in Å, C_Q in MHz in r²SCAN, LAK, HSE06 and semicore r²SCAN, and η in r²SCAN", "rows": ["36 (5 O) 2.02 2.35 -13.8 -14.2 -14.1 -14.3 0.99", "37 (4 O) 1.95 2.01 11.2 11.5 11.6 12.2 0.60", "38 (5 O) 1.94 2.33 -23.0 -23.4 -23.7 -22.9 0.61", "39 (4 O) 2.00 2.07 31.7 32.5 32.0 33.6 0.09", "40 (4 O) 1.96 2.03 16.0 16.3 16.2 16.6 0.76", "41 (4 O) 1.90 2.07 21.5 21.8 21.9 21.9 0.93", "42 (5 O) 2.01 2.23 13.3 13.7 13.3 14.5 0.43", "43 (4 O) 1.90 2.07 -17.9 -18.1 -18.7 -18.6 0.48", "44 (3 O) 1.88 1.89 57.9 58.7 58.4 59.8 0.13", "45 (4 O) 1.93 2.03 20.3 20.8 20.7 20.9 0.43", "46 (4 O) 1.92 2.03 18.0 18.4 18.5 18.8 0.28", "47 (3 O) 1.86 1.93 49.5 50.6 50.4 50.9 0.35", "48 (4 O) 1.91 1.97 13.1 13.3 13.4 12.8 0.65", "49 (5 O) 1.97 2.20 7.1 7.3 7.4 -7.3 0.79", "50 (4 O) 1.94 2.02 22.4 22.9 22.7 23.5 0.16", "51 (4 O) 1.94 2.15 21.6 22.0 21.8 23.3 0.19", "52 (4 O) 1.92 2.11 30.6 31.2 30.8 32.0 0.28", "53 (4 O) 1.90 2.06 19.3 19.7 19.7 19.6 0.62", "54 (4 O) 1.92 1.99 20.5 20.9 20.8 21.4 0.60", "55 (4 O) 1.88 2.06 -25.6 -25.9 -27.2 -26.8 0.33", "56 (4 O) 1.92 2.10 -24.7 -25.0 -25.8 -25.6 0.54", "57 (4 O) 1.93 2.00 9.6 9.8 9.9 10.5 0.33", "58 (5 O) 2.00 2.17 21.0 21.5 21.1 22.0 0.94", "59 (5 O) 1.95 2.24 24.9 25.3 -25.5 25.6 0.97", "60 (5 O) 2.03 2.08 -10.2 -10.4 -10.2 -10.4 0.44", "61 (4 O) 1.93 2.04 -15.8 -16.1 -16.3 -16.2 0.60", "62 (5 O) 1.96 2.26 -22.2 -22.7 -23.2 -23.2 0.12", "63 (4 O) 1.88 2.08 -21.6 -21.8 -22.4 -21.7 0.77", "64 (5 O) 2.03 2.08 23.8 24.5 23.9 24.6 0.22", "65 (4 O) 1.91 2.04 16.7 17.0 17.1 16.8 0.39", "66 (5 O) 1.98 2.21 -18.2 -18.7 -18.9 -18.5 0.70", "67 (4 O) 1.90 2.19 26.0 26.5 -27.1 -27.2 0.99", "68 (4 O) 1.90 2.13 24.8 25.4 25.5 25.3 0.65", "69 (3 O) 1.82 2.06 51.5 52.2 52.4 54.0 0.91", "70 (4 O) 1.86 1.98 -13.6 -13.6 -14.1 -13.9 0.50", "71 (5 O) 2.01 2.19 6.9 7.1 7.1 7.1 0.43"], "mean_size_of_C_Q_MHz": {"all": {"r²SCAN": 21.8, "LAK": 22.2, "HSE06": 22.3, "semicore r²SCAN": 22.6}, "the 3 with 3 O": {"r²SCAN": 53.0, "LAK": 53.8, "HSE06": 53.7, "semicore r²SCAN": 54.9}, "the 22 with 4 O": {"r²SCAN": 20.1, "LAK": 20.5, "HSE06": 20.7, "semicore r²SCAN": 20.9}, "the 11 with 5 O": {"r²SCAN": 16.8, "LAK": 17.2, "HSE06": 17.1, "semicore r²SCAN": 17.3}}}, "¹⁷O": {"columns": "the atom (and its neighbours), its shortest and longest bonds in Å, C_Q in MHz in r²SCAN, LAK, HSE06 and semicore r²SCAN, and η in r²SCAN", "rows": ["72 (In2GaZn) 1.86 2.35 2.74 2.58 2.85 2.73 0.84", "73 (InZn2) 1.86 2.12 4.97 4.49 5.20 4.98 0.32", "74 (In2Zn2) 1.99 2.21 -1.82 -1.68 -2.02 -1.83 0.51", "75 (In2Zn2) 2.06 2.20 4.95 4.48 5.25 4.96 0.37", "76 (Zn4) 1.91 1.98 0.50 0.51 0.50 0.50 0.66", "77 (In2Zn) 1.92 2.07 3.74 3.51 3.90 3.74 0.10", "78 (In2Zn2) 2.02 2.30 -2.59 -2.29 -2.83 -2.60 0.24", "79 (InZn3) 2.00 2.11 1.09 1.02 1.17 1.08 0.87", "80 (In2Zn2) 1.98 2.33 1.78 1.78 1.76 1.74 0.69", "81 (In3Zn) 2.08 2.30 4.28 3.97 4.53 4.29 0.19", "82 (InGaZn2) 1.82 2.29 -2.91 -2.76 -3.02 -2.91 0.08", "83 (In2Zn2) 2.08 2.14 3.94 3.67 4.19 3.92 0.38", "84 (In3Zn) 2.12 2.20 4.10 3.88 4.30 4.09 0.45", "85 (In3) 2.01 2.07 5.19 4.68 5.55 5.20 0.36", "86 (In2Zn2) 2.00 2.10 3.07 2.90 3.21 3.05 0.85", "87 (In2GaZn) 1.94 2.22 2.72 2.55 2.84 2.72 0.66", "88 (In2Zn2) 1.97 2.22 2.99 2.86 3.12 2.98 0.73", "89 (In3Zn) 2.03 2.34 -3.32 -3.06 -3.54 -3.30 0.24", "90 (In2Zn2) 1.97 2.31 -2.50 -2.34 -2.70 -2.50 0.45", "91 (In2Zn2) 1.96 2.35 2.50 2.35 2.64 2.50 0.55", "92 (In2Zn) 1.90 2.14 2.73 2.56 2.88 2.73 0.67", "93 (In2Zn2) 1.96 2.19 -1.38 -1.31 -1.50 -1.39 0.77", "94 (In2Zn2) 1.93 2.24 4.23 3.99 4.39 4.20 0.20", "95 (InGaZn2) 1.90 2.28 1.88 1.79 1.99 1.87 0.93", "96 (In2Zn2) 2.09 2.26 4.57 4.41 4.75 4.54 0.80", "97 (In3Zn) 1.92 2.26 2.49 2.34 2.58 2.47 0.33", "98 (In2Zn) 1.94 2.18 3.07 2.79 3.31 3.07 0.83", "99 (In3Zn) 2.00 2.28 1.77 1.64 1.86 1.76 0.90", "100 (InZn3) 1.88 2.18 1.53 1.56 1.53 1.53 0.62", "101 (In2Zn) 1.92 2.15 4.93 4.49 5.19 4.92 0.58", "102 (In2Zn2) 2.02 2.23 2.94 2.75 3.08 2.94 0.38", "103 (In2Zn) 1.90 2.17 5.80 5.34 6.07 5.79 0.54", "104 (In2Zn2) 2.04 2.24 -2.35 -2.15 -2.62 -2.36 0.27", "105 (In2Zn2) 2.00 2.35 3.74 3.57 3.87 3.73 0.24", "106 (InZn3) 1.91 2.06 -2.14 -2.02 -2.30 -2.13 0.88", "107 (In3) 2.03 2.22 4.61 4.29 4.84 4.60 0.58", "108 (In3Zn) 2.11 2.19 2.18 -2.07 2.32 2.18 0.98", "109 (In2GaZn) 1.88 2.39 1.88 1.80 1.90 1.87 0.94", "110 (In2Zn) 1.93 2.13 2.91 2.62 3.13 2.91 0.69", "111 (InZn2) 1.86 2.03 4.17 3.78 4.40 4.18 0.57", "112 (In2GaZn) 1.84 2.33 3.79 3.62 3.99 3.79 0.20", "113 (In2Zn2) 2.02 2.22 -1.95 -1.83 -2.01 -1.94 0.64", "114 (GaZn3) 1.90 2.04 -2.51 -2.35 -2.58 -2.51 0.51", "115 (In2Zn2) 1.95 2.16 0.76 0.70 0.84 0.76 0.75", "116 (InGaZn) 1.83 2.09 4.71 4.37 4.94 4.70 0.41", "117 (InZn3) 1.96 2.12 2.11 2.00 2.16 2.09 0.09", "118 (In2Zn) 1.98 2.06 4.33 3.99 4.55 4.31 0.84", "119 (In2Zn) 1.82 2.10 4.00 3.68 4.23 4.00 0.79", "120 (In3) 2.05 2.16 5.62 5.17 5.95 5.61 0.37", "121 (InZn3) 1.97 2.10 -2.89 -2.69 -3.08 -2.88 0.86", "122 (InGaZn2) 1.83 2.35 -3.07 -2.87 -3.25 -3.08 0.76", "123 (In3Ga) 1.83 2.65 3.50 3.27 3.70 3.50 0.85", "124 (Zn4) 1.88 2.26 2.41 2.31 2.49 2.40 0.28", "125 (In3Zn) 2.04 2.22 2.42 2.27 2.58 2.41 0.67", "126 (InZn3) 1.90 2.32 -2.05 -1.98 -2.12 -2.04 0.64", "127 (In3Zn) 2.15 2.33 3.52 3.26 3.78 3.52 0.13", "128 (In3Zn) 2.03 2.20 1.80 1.71 1.85 1.79 0.06", "129 (In3Zn) 2.03 2.21 -2.22 -2.06 -2.42 -2.21 0.26", "130 (In2Zn) 1.94 2.19 4.22 3.97 4.44 4.20 0.54", "131 (InZn3) 1.95 2.14 -1.90 -1.73 -2.08 -1.89 0.81", "132 (In2Ga) 1.83 2.10 4.54 4.22 4.79 4.53 0.39", "133 (InGaZn2) 1.88 2.23 1.79 1.78 1.80 1.78 0.75", "134 (InGaZn2) 1.90 2.18 2.68 2.51 2.87 2.67 0.10", "135 (In3Zn) 2.05 2.37 2.18 2.03 2.34 2.18 0.62", "136 (InGaZn2) 2.01 2.13 -1.84 -1.76 -1.88 -1.84 0.37", "137 (In3Zn) 2.00 2.21 -2.53 -2.42 -2.67 -2.51 0.32", "138 (InZn3) 1.95 2.29 3.82 3.54 4.00 3.83 0.46", "139 (In3) 2.05 2.08 5.24 4.83 5.53 5.23 0.60", "140 (InGaZn2) 1.86 2.24 -3.89 -3.69 -4.11 -3.90 0.32", "141 (InZn3) 1.89 2.29 2.48 2.38 2.57 2.47 0.27", "142 (In3Zn) 2.00 2.38 -2.32 -2.15 -2.53 -2.32 0.64", "143 (InGaZn2) 1.87 2.15 1.69 1.58 1.79 1.70 0.79", "144 (InGaZn2) 1.88 2.17 -1.73 -1.71 -1.75 -1.74 0.41", "145 (InGaZn) 1.85 2.12 4.67 -4.42 4.87 4.68 0.98", "146 (InZn3) 1.94 2.22 1.32 1.33 1.36 1.32 0.55", "147 (InGaZn2) 1.84 2.11 2.50 2.37 2.63 2.51 0.23", "148 (In2Zn2) 1.97 2.33 -2.96 -2.77 -3.11 -2.94 0.93", "149 (InGaZn) 1.80 2.08 4.61 4.38 4.76 4.61 0.28", "150 (In3) 2.07 2.08 4.76 4.24 5.10 4.76 0.28", "151 (GaZn2) 1.82 1.94 5.28 4.85 5.48 5.28 0.25", "152 (InGa2) 1.85 2.14 4.35 4.02 4.57 4.36 0.42", "153 (InGaZn) 1.84 2.15 3.37 3.17 3.55 3.36 0.67", "154 (In3Zn) 2.06 2.35 3.14 2.97 3.33 3.15 0.42", "155 (InGaZn2) 1.86 2.18 3.18 3.04 3.32 3.18 0.77", "156 (Zn4) 1.95 2.07 2.05 1.97 2.11 2.04 0.56", "157 (InZn3) 1.96 2.25 -2.81 -2.71 -2.82 -2.79 0.78", "158 (In2Zn2) 1.93 2.21 1.39 1.25 1.47 1.39 0.25", "159 (InZn2) 1.92 2.06 4.82 4.45 5.05 4.80 0.45", "160 (InZn3) 1.87 2.27 2.54 2.40 2.63 2.53 0.18", "161 (In2Zn2) 1.94 2.21 1.93 1.77 1.97 1.92 0.42"], "mean_size_of_C_Q_MHz": {"all": {"r²SCAN": 3.06, "LAK": 2.86, "HSE06": 3.22, "semicore r²SCAN": 3.05}, "the 24 with 3 metals": {"r²SCAN": 4.44, "LAK": 4.1, "HSE06": 4.68, "semicore r²SCAN": 4.44}, "the 66 with 4 metals": {"r²SCAN": 2.55, "LAK": 2.41, "HSE06": 2.68, "semicore r²SCAN": 2.55}}}, "run_times": ["r²SCAN ground state, with core levels and field gradients, in VASP (162 atoms): 504 s on 16 vCPUs (Intel Xeon).", "LAK ground state, with core levels and field gradients, in VASP (162 atoms): 728 s on 16 vCPUs (AMD EPYC).", "HSE06 ground state, with core levels and field gradients, in VASP (162 atoms): 3,154 s on 16 vCPUs (AMD EPYC).", "semicore r²SCAN ground state, with core levels and field gradients, in VASP (162 atoms): 3,020 s on 16 vCPUs (AMD EPYC)."]}